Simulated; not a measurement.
{"formula": "Li2MnSiO4", "space_group": "Pc", "property": "magnetic ordering temperature, exchange couplings and magnons", "method": {"name": "r²SCAN+U (U = 1.7 eV on Mn) fit to collinear orders' energies, with a classical Monte Carlo", "program": "The DFT code and UppASD 6.0.2", "known_error": "On oxides and fluorides with a U it was mostly too low, and came within a quarter of the measured ordering temperature for 7 of 9 in our first test but only 1 of 11 in a second, where it gave 0.1 to 2 times the measured one, and it was far too high for a ferromagnetic iodide."}, "notes": ["The couplings are from the energies of collinear orders, with the relaxed crystal held. 17 runs were made, in cells of up to 32 atoms. The k-meshes have 27 to 54 points.", "The magnons are from linear spin-wave theory without anisotropy.", "The Curie–Weiss temperature is much rougher than an ordering temperature, and can have the wrong sign where couplings compete.", "A coupling's neighbours are the number of such pairs that an atom of its first site has, on average.", "With the same couplings, quantum spins S would have mean-field and Curie–Weiss temperatures (S + 1)/S times as large as these classical ones.", "With a U the couplings and magnons may still be too strong. Classical spins order too low, which can hide that in the temperature.", "The remaining notes are on the crystal's structure and ground state.", "In our tests on oxides of divalent Mn or Ni, the gap in r²SCAN with a U was mostly too narrow, by up to 1.8 eV.", "r²SCAN+U can choose the wrong magnetic order, or give one to a crystal that really has none."], "values": {"neel_temperature_K": 7.5, "mean_field_temperature_K": 15, "curie_weiss_temperature_K": -17, "model_keeps_the_order": true, "magnon_bandwidth_meV": 1.7, "fastest_magnon_speed_km_per_s": 1.1, "slowest_magnon_speed_km_per_s": 0.26, "mean_spins_with_what_they_induce_μB": {"Mn": 5.0}, "chief_couplings": [{"pair": "Mn–Mn", "distance_Å": 4.39, "neighbours": 2, "spins": "opposed", "J_meV": -0.19}, {"pair": "Mn–Mn", "distance_Å": 4.39, "neighbours": 2, "spins": "parallel", "J_meV": 0.06}, {"pair": "Mn–Mn", "distance_Å": 4.99, "neighbours": 2, "spins": "opposed", "J_meV": -1.51}, {"pair": "Mn–Mn", "distance_Å": 5.42, "neighbours": 2, "spins": "parallel", "J_meV": -0.19}, {"pair": "Mn–Mn", "distance_Å": 5.42, "neighbours": 2, "spins": "opposed", "J_meV": -0.12}, {"pair": "Mn–Mn", "distance_Å": 5.44, "neighbours": 2, "spins": "opposed", "J_meV": -0.2}, {"pair": "Mn–Mn", "distance_Å": 6.27, "neighbours": 2, "spins": "opposed", "J_meV": -0.01}]}, "measured": ["Measured on Li2MnSiO4 (Pmn21): Néel temperature 12 K (from the magnetic susceptibility, on a powder)."], "structure": {"cell": {"a": 4.995, "b": 5.44, "c": 8.005, "beta": 128.49}, "sites": [["Li", "2a", 0, 0.1521, 0], ["Li", "2a", 0.2518, 0.317, 0.7523], ["Mn", "2a", 0.7469, 0.3353, 0.2455], ["Si", "2a", 0.4947, 0.1694, 0.5008], ["O", "2a", 0.1732, 0.1722, 0.5067], ["O", "2a", 0.3752, 0.3209, 0.286], ["O", "2a", 0.5986, 0.1134, 0.9939], ["O", "2a", 0.8241, 0.3042, 0.717]], "relaxed_in": "r²SCAN+U (U = 1.7 eV on Mn)", "starting_structure": "a calculated one from the Materials Cloud three-dimensional crystals database, as copied in the data set Massive Atomic Diversity"}, "ground_state": {"method": "r²SCAN+U", "program": "dft", "energy_above_hull_meV_per_atom": 7, "magnetic_order": "antiferromagnetic"}, "notes_on_the_results": {"notes": ["They are fitted to E = −Σ J e·e over pairs of unit vectors, so a positive J favours parallel spins. There are 7 couplings, out to 6.3 Å, which take in those of longer bonds. The fit misses the energies by 0.00 meV per spin, where those energies span 4.1 meV per spin.", "All of one atom's couplings add up to: Mn +3.80 meV. In such a sum each counts as positive where it favours this order. In the model, parallel spins lie 4.1 meV per spin above this order, with the structure held.", "In the model this order is stable against every small turn, so no spiral, canting or other order lies lower.", "The remaining notes are on the crystal's structure and ground state.", "The crystal lies 7 meV per atom above another structure of this formula, a measured one (COD 2236685) in space group Pmn2_1."]}, "run_times": {"this_property": ["r²SCAN+U single point, 15 runs (32 atoms, spin-polarised): from 9 s (3×3×3 k-mesh) to 15 s (36 k-points) on 16 vCPUs (AMD EPYC), summing to 3.0 min.", "r²SCAN+U single point, 2 runs (16 atoms, 54 k-points, spin-polarised): 21 to 26 s each on 4 vCPUs (AMD EPYC).", "UppASD, classical Heisenberg Monte Carlo temperature scan with the model's ground state and spin waves (4 spins and 28 couplings per cell, supercells of some thousands of spins): 19 s on 16 vCPUs (AMD EPYC).", "Together these used 55 vCPU-minutes."]}}